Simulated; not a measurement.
{"property": "binding energies and charge levels of a defect pair", "host": "silicon", "formula": "Si", "space_group": "Fd-3m", "defect": "Bi on a site of Si next to an interstitial H", "symbol": "Bi_Si–H_i", "method": "The defects' values and the gaps are calculated by DFT, and not measured. The main ones are the hybrid HSE06's, with r²SCAN's beside them where those were obtained. The program is the DFT code, a plane-wave PAW code, at 420 eV, with one mean-value k-point in each supercell. In every functional the cell is held at r²SCAN's lattice, and the host's sites and the distances between them are r²SCAN's. At each charge r²SCAN relaxed many starts in the small cell (sites, bonds made or broken, spins and random moves), and the best of those in the main cell. HSE06 then relaxed the best few at the charges that might be stable, with further starts where a carrier might settle on one atom. In the main cell the lowest states' energies add r²SCAN's change from that k-point to a 2×2×2 mesh. Charged cells have Kumagai and Oba's correction (Phys. Rev. B 89, 195205), by our own code, with the static permittivity. Band edges are the perfect crystal's in the same functional, a hybrid's from a coarse mesh plus r²SCAN's change to a fine one, and they aren't shifted to the measured gap. As a check of the size, r²SCAN's lowest structures were relaxed again in the large cell. There is no spin–orbit coupling, dispersion term or vibrational energy. Each run's spin is collinear and fixed. Open shells with no net spin were tried only on dangling bonds in a covalent crystal, or where some moments had turned over by themselves. Holes on separate anions were mostly tried only with parallel spins, so their net spin is undecided.", "known_error": "Against 60 measured levels of pairs, most of them in Si and none a deep one in an oxide, this method's HSE06 missed by 0.09 eV on average and by at most 0.42, so close levels or spins may be in the wrong order, and 14 of the 60 came out metastable or at or beyond a band's edge. Against 18 measured binding energies HSE06 missed by 0.21 eV on average and by at most 0.74, nearly always binding too strongly. Other functionals' values weren't checked against measurements. Levels in wide-gap oxides and nitrides are probably less sure, since they move with the share of exact exchange. The large cell moved about 95% of r²SCAN's levels and bindings by 0.09 eV or less, though it tends to move a layered host's further. Searching 61 defects again, with three times the random moves, found a lower state in HSE06 for 5 of them, by 0.2 to 0.5 eV, and at 7 of 183 stable charges.", "definitions": "The two parts are nearest neighbours of their kinds of site, and an interstitial lies beside its partner or on an atom beside it. A binding energy is the separate parts' energy less the pair's, so it's positive where they attract. At a fixed charge the parts share it in the cheapest way that their counted states allow, which may leave a hole (h⁺) or an electron (e⁻) to the crystal. At a given Fermi level each has its own stable charge, and electrons come and go at that level. A neutral defect is the lowest of its neutral state and its charged ones with their carriers given to the crystal, at the band's edge or self-trapped. Each charge has the lowest sites, shape and spin that were found for it, so a level may join states on unlike sites. Levels are thermodynamic. Stable charges, structures and unlabelled values are HSE06's. A level at or just beyond an edge is of a localised state, and may lie inside the real gap, above all where HSE06's is too narrow. Another functional's values are for the same charges, from its own valence band, and may lie outside its own gap. They're left out where no such state was obtained in it, or its lowest isn't counted. A state isn't counted if a carrier has over 30% of its weight spread on the far half of the atoms, so shallow, hydrogen-like levels are missing, and such a donor or acceptor shows as charged across the gap. Nor is one in which the host breaks down at an extreme charge, by joining its anions with more holes than the parts bring or by further atoms leaving their sites, though most that have a milder charge's shape do count, as do most pairs with v_O at +2. Such states weren't searched in full. A state's energy is its cell's less the perfect cell's, with its electrons exchanged at the valence band's top and no reservoir for its atoms. Its nearest atoms are in Å from its middle. An atom's moment is the spin in its share of the cell, which can be a neighbour's dangling bond's. A small v is a vacancy.", "notes_with_values_in_HSE06_unless_they_name_another_method": [], "band_gap_eV": {"HSE06": 1.14, "r2SCAN": 0.77}, "binding_energies": {"at_fixed_charge": [{"reaction": "Bi_Si(+1) + H_i(-1) → Bi_Si–H_i(0)", "binding_eV": {"HSE06": 1.28, "r2SCAN": 1.23, "r2SCAN_in_the_large_cell": 1.23}}], "by_fermi_level_in_HSE06": [{"fermi_level": "the valence band's top", "reaction": "Bi_Si(+1) + H_i(+1) + 2 e⁻ → Bi_Si–H_i(0)", "binding_eV": {"HSE06": -0.31}}, {"fermi_level": "mid-gap", "reaction": "Bi_Si(+1) + H_i(+1) + 2 e⁻ → Bi_Si–H_i(0)", "binding_eV": {"HSE06": 0.83}}, {"fermi_level": "the conduction band's bottom", "reaction": "Bi_Si(0) + H_i(-1) → Bi_Si–H_i(0) + e⁻", "binding_eV": {"HSE06": 1.24}}], "between_neutral_defects_in_HSE06": {"binding_eV": {"HSE06": 1.74}, "with_their_carriers_in_the_crystal": []}}, "stable_charges_in_HSE06": [0], "charge_transition_levels": [], "levels_at_or_just_beyond_an_edge_in_HSE06": [{"transition": "(+2/0)", "above_valence_band_eV": {"HSE06": -0.07, "r2SCAN": -0.27, "r2SCAN_in_the_large_cell": -0.27}, "below_conduction_band_in_HSE06_eV": 1.21}], "parts_alone": {"Bi_Si": {"stable_charges_in_HSE06": [1, 0], "charge_transition_levels": [{"transition": "(+1/0)", "above_valence_band_eV": {"HSE06": 1.1}, "below_conduction_band_in_HSE06_eV": 0.04}]}, "H_i": {"stable_charges_in_HSE06": [1, -1], "charge_transition_levels": [{"transition": "(+1/-1)", "above_valence_band_eV": {"HSE06": 0.8, "r2SCAN": 0.56, "r2SCAN_in_the_large_cell": 0.56}, "below_conduction_band_in_HSE06_eV": 0.35}], "levels_of_metastable_charges_between": [{"transition": "(+1/0)", "above_valence_band_eV": {"HSE06": 0.95, "r2SCAN": 0.62, "r2SCAN_in_the_large_cell": 0.59}, "below_conduction_band_in_HSE06_eV": 0.2}, {"transition": "(0/-1)", "above_valence_band_eV": {"HSE06": 0.64, "r2SCAN": 0.5, "r2SCAN_in_the_large_cell": 0.52}, "below_conduction_band_in_HSE06_eV": 0.5}]}}, "states": [{"method": "HSE06, with r²SCAN's change to the finer mesh in its energy", "charge": 2, "stable_for_fermi_levels_eV": null, "net_spin_μB": 0, "structure": "One H lies between the sites, with 2 Si at 1.57 to 1.60 Å. One Bi lies on a 4-fold site of Si, with 4 Si at 2.60 to 2.62 Å and 1 H at 3.04 Å. Those two atoms are 3.04 Å apart. Of the host's other atoms, these have drawn apart: Si–Si from 2.36 to 3.14 Å.", "energy_eV": {"HSE06": -11777.811}, "of_which_Kumagai_Oba_correction_eV": 0.552}, {"method": "HSE06, with r²SCAN's change to the finer mesh in its energy", "charge": 1, "stable_for_fermi_levels_eV": null, "net_spin_μB": 1, "structure": "One H lies between the sites, with 2 Si at 1.60 to 1.65 Å. One Bi lies on a 4-fold site of Si, with 4 Si at 2.59 to 2.62 Å and 1 H at 3.14 Å. Those two atoms are 3.14 Å apart. Of the host's other atoms, these have drawn apart: Si–Si from 2.36 to 3.24 Å. Its largest moments, in μB, are 0.20 on Si and 0.17 on Si.", "energy_eV": {"HSE06": -11777.13}, "of_which_Kumagai_Oba_correction_eV": 0.18}, {"method": "HSE06, with r²SCAN's change to the finer mesh in its energy", "charge": 0, "stable_for_fermi_levels_eV": [0.0, 1.14], "net_spin_μB": 0, "structure": "One H lies between the sites, with 1 Si at 1.54 Å. One Bi lies on a 4-fold site of Si, with 4 Si at 2.63 to 2.92 Å. Those two atoms are 4.46 Å apart.", "energy_eV": {"HSE06": -11777.943}, "of_which_Kumagai_Oba_correction_eV": 0, "nearest_atoms": ["H -1.29 -1.29 1.29", "Bi 1.29 1.29 -1.29", "Si -0.40 -0.40 0.40", "Si 0.10 -2.69 2.69", "Si -2.69 0.10 2.69", "Si -2.69 -2.69 -0.10", "Si 2.91 0.00 -2.91", "Si 2.91 2.91 -0.01", "Si 0.01 2.91 -2.91", "Si -4.00 -1.28 1.28", "Si -1.28 -1.28 4.00", "Si -1.28 -4.00 1.28", "Si -1.35 1.50 1.35", "Si 1.50 -1.35 1.35", "Si -1.35 -1.35 -1.50"]}], "search": {"charges_tried": [-2, -1, 0, 1, 2, 3, 4], "r2SCAN_relaxations_in_the_small_cell": 363, "r2SCAN_relaxations_in_the_main_cell": 32, "HSE06_relaxations": 4}, "host_crystal": {"lattice": "relaxed in r²SCAN", "primitive_cell_Å": ["0.0000 2.7221 -2.7221", "-2.7221 -2.7221 0.0000", "0.0000 2.7221 2.7221"], "atoms_Å": ["Si -2.0415 0.6805 -2.0416", "Si -0.6805 2.0416 2.0416"], "static_permittivity_in_r2SCAN_xx_yy_zz": [11.7, 11.7, 11.7], "supercells": {"small": {"atoms": 64, "nearest_image_Å": 10.9}, "main": {"atoms": 216, "nearest_image_Å": 16.3, "matrix": [[-3, -6, -3], [-3, 0, 3], [-3, 0, -3]], "k_point": [0.23, -0.23, -0.25]}, "large": {"atoms": 512, "nearest_image_Å": 21.8}}}, "run_times": ["search of many r²SCAN relaxations, four at a time, in the small cell, 11 runs (64 to 65 atoms): 522 to 1,121 s each on 16 vCPUs (AMD EPYC).", "r²SCAN relaxation, in the main cell, 33 runs: 70 to 563 s each on 8 vCPUs (AMD EPYC, Intel Xeon).", "HSE06 band edges, in the primitive cell (2 atoms): 7 s on 32 vCPUs (AMD EPYC).", "r²SCAN band edges, in the primitive cell, 2 runs (2 atoms): 6 to 14 s each on 32 vCPUs (AMD EPYC).", "HSE06 relaxation, in the main cell, 5 runs: 7 to 18 s each on one H100.", "r²SCAN single point, in the main cell on 2×2×2 k-points, 11 runs: 87 to 314 s each on 16 vCPUs (AMD EPYC).", "r²SCAN single point, in the main cell, 3 runs: 50 to 149 s each on 8 vCPUs (AMD EPYC).", "r²SCAN relaxation, in the large cell: 113 s on 32 vCPUs (AMD EPYC).", "r²SCAN relaxation, in the large cell, 2 runs: 9 to 10 s each on one H100."]}